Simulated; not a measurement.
{"formula": "LuV2Al20", "space_group": "Fd-3m", "property": "Bader charges", "method": {"name": "r²SCAN, with Bader's analysis of the density", "program": "our DFT code", "known_error": "In our tests on over 100 crystals, our DFT code's and VASP's mean charges of an element differed by 0.01 e in the median, and by about 0.3 e at most, in perchlorates, where our DFT code's match a calculation with all the electrons."}, "notes": ["A Bader charge is not an oxidation state: in a salt it's usually smaller, and in an alloy it also counts how the atoms share the space.", "Our own script averages the atoms' charges, and gives any maximum of the density on a bond between two like atoms of a non-metal or metalloid to those atoms.", "Electrons between the atoms, as in an electride, count as an atom's unless the density has a maximum there."], "structure": {"origin_choice": 2, "cell": {"a": 14.358}, "sites": [["Lu", "8a", 0.125, 0.125, 0.125], ["V", "16d", 0.5, 0.5, 0.5], ["Al", "16c", 0, 0, 0], ["Al", "48f", 0.4865, 0.125, 0.125], ["Al", "96g", 0.0592, 0.0592, 0.3249]], "relaxed_in": "r²SCAN", "starting_structure": "a measured one from the Crystallography Open Database"}, "values": {"mean_charges_e": {"Lu": 1.44, "V": -0.46, "Al": -0.03}, "mean_basin_volumes_Å3": {"Lu": 15.5, "V": 15.2, "Al": 16.2}}, "ground_state": {"method": "r²SCAN", "program": "our DFT code", "energy_above_hull_meV_per_atom": 0, "magnetic_order": "none"}, "run_times": {"this_property": ["Our DFT code, r²SCAN single point with Bader charges (46 atoms, 5×5×5 k-mesh): 99 s on 16 vCPUs (AMD EPYC)."]}}